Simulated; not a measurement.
{"conductor": "MoP (WC type)", "boundary": "(10-13) twin boundary", "disorientation_deg": 72, "series": ["The resistance of grain boundaries in MoP (WC type): twins by 180° on planes through [1-210]", "The resistance of grain boundaries in MoP (WC type): twins by 180° about the boundary's normal", "The resistance of the (10-13) twin boundary in WC type conductors"], "method": "Landauer transmission at zero bias between two semi-infinite perfect crystals, from plane-wave PAW DFT in our DFT code, in r²SCAN, PBEsol and LAK (the meta-GGA of Lebeda, Aschebrock and Kümmel), all on one structure. The junction's potential comes from a slab of 98 atoms, with about 15 Å or more of each crystal, k-points that span 57 Å or more, Fermi–Dirac occupations at 300 K and no search for lower electronic states. Each crystal's potential comes from a bulk run of its own. The plane waves fade out smoothly around 450 eV in r²SCAN, 300 eV in PBEsol and 570 eV in LAK. The conductance per area, G, is averaged over the electrons' energies at 300 K, with the atoms at rest, and is summed over 568 inequivalent k-points in r²SCAN, which the program refined. With G₁ and G₂ the perfect crystals' ballistic conductances, the specific resistance is 1/G − (1/G₁ + 1/G₂)/2, a formula that takes the arriving electrons' directions to be randomised. 1 fΩ m² is 10⁻¹⁵ Ω m². In r²SCAN, PBEsol and LAK we left out the program's second self-consistent run, at 300 K and on refined k-points.", "structure_found_by": "The clean boundary is flat, ordered and at 0 K. 1,024 trials on interatomic potentials, ranked by the learned potential PET-MAD, proposed its forms, at the crystal's own composition. r²SCAN relaxed the best in a periodic bicrystal, whose boundaries are about 13 Å apart, and this is the lowest that ended soundly, or the simplest that ties with it. It was then set between two perfect crystals at r²SCAN's lattice, which were held at the offset of that bicrystal's grains, and r²SCAN relaxed the 19 Å between them again, in a slab with about 7 Å or more of each.", "tests": "On 15 ordered grain boundaries in 11 conductors, 25 Å of each crystal in the slab changed the resistance by at most 0.5%. Relaxing a region about 10 Å thicker around each of those boundaries changed its resistance by at most 2%. As a second code, SIESTA with TBtrans repeated 200 of our smaller ordered boundaries in PBEsol, on the same structures and by the same formula. Of those, 95 had a guest, and 183 were drawn at random. It gave no result on 2 more. Our DFT code's whole resistance differed from SIESTA's by a median 1.3%, and by at most 20%.", "lab_check": "We found no usable measurement of the resistance of a boundary or fault in such a compound. On elemental metals' clean boundaries this method missed its lab check, as in earlier studies, since real polycrystals resisted up to several times as much.", "doubts": ["Some of these results are doubtful; see the notes after them."], "results": {"r²SCAN": {"specific_resistance_fOhm_m2": 1.5, "conductance_per_fOhm_m2": 0.348, "perfect_crystal's_ballistic_conductance_per_fOhm_m2": 0.728, "percent_of_channels_reflected": 52.2, "program's_estimate_of_the_k_sum's_error_in_the_conductance_percent": 0.5}, "PBEsol": {"specific_resistance_fOhm_m2": 1.42, "conductance_per_fOhm_m2": 0.3618, "perfect_crystal's_ballistic_conductance_per_fOhm_m2": 0.744, "percent_of_channels_reflected": 51.4, "program's_estimate_of_the_k_sum's_error_in_the_conductance_percent": 0.5}, "LAK": {"specific_resistance_fOhm_m2": 1.58, "conductance_per_fOhm_m2": 0.3358, "perfect_crystal's_ballistic_conductance_per_fOhm_m2": 0.714, "percent_of_channels_reflected": 53.0, "program's_estimate_of_the_k_sum's_error_in_the_conductance_percent": 0.6}}, "range_across_methods_as_percent_of_their_mean": 10.6, "resistivity_that_one_such_boundary_across_a_line_every_10_nm_would_add_uOhm_cm": {"r²SCAN": 15.0, "PBEsol": 14.2, "LAK": 15.8}, "copper_calculated_likewise": {"boundary": "Σ5 (210)[001] symmetric tilt boundary", "specific_resistance_fOhm_m2": {"r²SCAN": 0.142, "PBEsol": 0.14, "LAK": 0.146}, "this_boundary's_over_that": {"r²SCAN": 11, "PBEsol": 10, "LAK": 11}}, "the_boundary": {"about": "In r²SCAN, for the clean boundary in the periodic bicrystal. A bond joins unlike atoms within 3.07 Å. An atom is disturbed if its neighbours lie, as a root mean square, over a tenth of the shortest bond from their places in either grain.", "lattice_constants_A": [3.235, 3.235, 3.181], "energy_J_m2": 1.444, "excess_volume_A3_per_A2": 0.39, "repeat's_area_A2": 29.1, "the_boundary's_plane_is": "no mirror or glide plane", "disturbed_atoms_per_nm2": 37.8, "net_bonds_missing_per_nm2": 10.3, "shortest_distances_A": {"bicrystal": {"Mo–Mo": 2.61, "Mo–P": 2.36, "P–P": 2.97}, "bulk": {"Mo–Mo": 3.18, "Mo–P": 2.45, "P–P": 3.18}}}, "its_electrons": {"method": "r²SCAN", "percent_reflected_at_0.15_eV_below_the_Fermi_level_at_it_and_0.15_eV_above": [53, 52, 50], "least_and_most_Bader_charge_e": {"between_the_crystals": {"P": [-0.92, -0.55], "Mo": [0.7, 0.86]}, "in_the_lower_crystal": {"Mo": 0.81, "P": -0.82}}}, "structure": {"repeat_in_the_plane_A": [[3.2352, 0.0, 0.0], [-1.6176, 8.9873, 0.0]], "lower_crystal": {"fills_the_heights_below_A": 3.995, "vectors_A": [[-3.2352, 0.0, 0.0], [1.6176, -8.9873, 0.0], [-1.6176, 2.6204, 0.9918]], "atoms_A": [["Mo", 0.0, 3.21, 6.557], ["P", -1.618, 3.521, 8.375]]}, "atoms_between_A": [["P", 0.0, 2.031, 4.408], ["Mo", 1.618, 6.951, 4.577], ["P", 1.618, 4.639, 5.401], ["Mo", 1.618, 0.594, 5.564], ["P", 0.0, 7.257, 6.38], ["Mo", 0.0, 3.212, 6.568], ["P", 0.0, 0.908, 7.389], ["Mo", 1.618, 5.813, 7.555], ["P", 1.618, 3.512, 8.409], ["Mo", 0.0, 8.435, 8.503], ["P", 0.0, 6.117, 9.371], ["Mo", 0.0, 2.091, 9.553], ["P", 1.618, 8.698, 10.3], ["Mo", 1.618, 4.698, 10.576], ["P", 1.618, 2.418, 11.447], ["Mo", 0.0, 7.407, 11.475], ["Mo", 0.0, 0.822, 12.379], ["P", 0.0, 5.14, 12.41], ["Mo", 1.618, 3.659, 13.67], ["P", 0.0, 8.396, 13.692], ["P", 1.618, 5.845, 14.799], ["Mo", 0.0, 0.851, 14.989], ["P", 0.0, 3.203, 15.568], ["Mo", 0.0, 7.282, 15.874], ["P", 1.618, 0.615, 16.755], ["Mo", 1.618, 4.607, 16.848], ["P", 1.618, 6.936, 17.694], ["Mo", 0.0, 2.069, 17.858], ["P", 0.0, 4.338, 18.674], ["Mo", 0.0, 8.375, 18.859], ["P", 1.618, 1.72, 19.675], ["Mo", 1.618, 5.763, 19.836], ["P", 1.618, 8.078, 20.665], ["Mo", 0.0, 3.158, 20.835], ["P", 0.0, 5.46, 21.66], ["Mo", 1.618, 0.532, 21.824], ["P", 1.618, 2.846, 22.652], ["Mo", 1.618, 6.898, 22.812]], "upper_crystal": {"fills_the_heights_above_A": 23.231, "vectors_A": [[3.2352, 0.0, 0.0], [-1.6176, 8.9873, 0.0], [1.6176, -2.6204, 0.9918]], "atoms_A": [["Mo", 1.618, 5.777, 19.842], ["P", 3.235, 5.467, 21.661]]}}, "notes_on_the_results": {"doubts": ["In the transmission's longer slab r²SCAN leaves a force of 0.10 eV/Å on a relaxed atom."]}, "run_times": ["r²SCAN relaxation between two leads, in our DFT code (66 atoms): 10 s on one H100.", "r²SCAN transmission in our DFT code (98 atoms): 63 s on one H100.", "PBEsol transmission in our DFT code (98 atoms): 64 s on one H100.", "LAK transmission in our DFT code (98 atoms): 82 s on one H100."]}